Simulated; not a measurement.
{"film": "amorphous In–Zn oxide (In:Zn = 2:1)", "defect": "an oxygen vacancy", "method": "Plane-wave PAW DFT in VASP 6.6.1, with the potentials In_d, Ga_d_GW, Zn, O and H, at 450 eV, in a periodic amorphous cell of about 72 metal atoms, made self-consistent at the one k-point (¼, ¼, ¼). Each run begins with a rough one in PBEsol, which in a charged cell gives a BRMIX warning, as it starts from neutral atoms. Every run is a single point at a structure that r²SCAN relaxed in our DFT code, in a cell that a learned potential had quenched. A defect's structure is a minimum from a search about one site. It needn't be the lowest there, nor its charge the stable one. The cell has one defect for about 100 O, and a uniform background cancels any charge. Its O are matched to the perfect film's by the least movement, which also names any vacant site, and a distance from the defect is from the nearest of that site and its H. The O K edge is the absorption of X-rays by one O's 1s electron, in the dipole approximation, as the mean of three polarisations. The cell is made self-consistent, without spin, with a whole 1s electron or half of one taken from that O and from the cell, in the meta-GGA r²SCAN or LAK. With that density held, the empty levels are found at four special k-points. A line's energy is its level, plus the cost in total energy of the whole hole in the same functional, plus one constant for each method, which puts crystalline ZnO's highest peak at 537.6 eV, the median of seven published spectra, which span 1.1 eV. Lines are Gaussians, 1 eV wide at half height, and there are no vibrations or excitations of a second electron. Everything is for 528 to 548 eV. The edge is where the cross-section first reaches 0.25 Mb, the mean energy is weighted by it, and a peak is a maximum that stands out by 3% of the highest. An initial-state shift is the depth of r²SCAN's 1s level with no hole, less the mean in the perfect cell. For that, the levels of the half of the atoms that lie furthest from the defect are aligned with the perfect cell's. The O is the hydroxyl's, or at a vacancy the one within 4 Å whose level the vacancy changes most, up or down. It's compared with the O at the same site of the perfect film. A film's spectrum would be the mean over all its O. In, Ga and Zn count as bonded to O within 2.65, 2.35 and 2.5 Å, and to H within 2.45, 2.2 and 2.25, and H to O within 1.3.", "film's_making": "The film is modelled by 8 cubic, periodic and stoichiometric cells of 168 atoms, with no surface and no hydrogen of their own. A learned potential cooled each from a melt, at 30 K/ps from 1,900 to 700 K, at no pressure. Most compositions were cooled more slowly, but those like this one then tend to crystallise. r²SCAN relaxed the cells to zero pressure, though a cube keeps a shear stress of about 1 GPa, and aged them: it put a vacancy (neutral, and +2) or a proton at each O, or a hydride beside each metal atom, relaxed, undid that and relaxed again, and kept any form that was over 0.04 eV lower with no O–O or metal–metal bond. A wider search can still find lower ones. A sputtered or ALD film isn't made so, and its structure may differ.", "known_errors": "At three sites in r²SCAN with a whole hole, a 3×3×3 mesh in place of the four k-points changed the cross-section by 1% on average, and moved the edge and peaks by at most 0.1 eV, though a faint peak can come or go. No larger cell was tried, and no second code has repeated a spectrum.", "lab_check": "Six measured peaks of crystalline β-Ga₂O₃, In₂O₃ and Mg(OH)₂ were compared with our nearest ones. On the scale that we had fixed beforehand, from the highest peaks of ZnO and MgO, r²SCAN's with a whole hole were 1.0 eV off on average, or 30% of the peaks' spacing, which misses our bar of 15%. That matched different peaks of MgO, so after seeing the spectra we set the scale here on ZnO alone. On it the miss is 0.5 eV (15%) with a whole hole in either functional, which is no fresh test. Half a hole does as well on the oxides, but gives no separate first peak in the hydroxide. The heights weren't checked, and we found no measured spectrum of a film like these or of a defect.", "series": "O K edges: oxygen vacancies in amorphous In–Zn oxide (In:Zn = 2:1)", "cell": {"name": "cell 3, site 115", "atoms_with_no_defect": "In48 Zn24 O96", "side_Å": 13.03, "film's_density_g/cm³": 6.48}, "charge": "0", "metals_about_the_vacant_site_in_the_perfect_film": "In3Zn", "atoms_within_4_Å_of_the_defect_or_described_below,_by_their_numbers_in_this_cell,_xyz_in_Å": "the vacant site: 0.00 0.00 0.00; Zn 53: 0.79 -0.51 -1.50; In 36: -1.60 0.25 -0.88; O 130: 2.00 1.07 -0.60; O 122: -0.74 0.63 2.18; In 33: 0.83 -0.81 2.16; In 10: 0.45 2.71 -0.06; O 110: -1.65 2.32 -0.11; O 82: -0.18 -2.58 1.34; O 75: -2.73 -1.17 0.12; O 80: 1.97 -2.09 -1.37; O 149: 1.11 -0.42 -3.45; O 156: 0.69 3.05 -2.10; O 126: 1.35 3.06 1.77; O 114: 2.71 -1.68 2.05; Zn 52: -0.03 2.27 3.08; Zn 66: 2.94 -2.50 0.23; O 88: -2.99 0.81 -2.40; O 93: 1.74 0.79 3.50; In 30: -1.93 -0.53 3.46", "about_this_form": ["In r²SCAN this form's highest filled level lies 0.3 to 0.7 eV under the conduction edge. "], "O": "atom 126", "is": "the most changed O within 4 Å", "neighbours_(and_how_many_O_each_metal_has)": "Zn at 2.05 Å (5 O), In at 2.07 Å (5 O), In at 2.20 Å (5 O), In at 2.38 Å (6 O)", "from_the_defect_Å": 3.78, "in_the_perfect_film": "In at 2.09 Å (5 O), In at 2.10 Å (5 O), Zn at 2.11 Å (5 O), In at 2.20 Å (5 O)", "moved_from_there_Å": 0.29, "initial-state_shift_in_r²SCAN_eV": 0.24, "of_which_the_change_from_the_perfect_film_eV": -0.48, "absorption_in_the_perfect_film": {"cross-section_in_Mb_at_every_0.5_eV_from_528_eV": {"r²SCAN, whole hole": "0.00 0.00 0.00 0.00 0.00 0.03 0.09 0.21 0.41 0.63 0.76 0.87 0.90 0.81 0.75 0.79 1.01 1.10 0.95 0.76 0.59 0.49 0.43 0.37 0.37 0.38 0.39 0.41 0.41 0.38 0.37 0.35 0.33 0.33 0.33 0.33 0.33 0.33 0.34 0.35 0.38", "r²SCAN, half a hole": "0.00 0.00 0.00 0.00 0.01 0.05 0.12 0.26 0.46 0.64 0.78 0.89 0.89 0.83 0.77 0.90 1.19 1.36 1.25 0.97 0.79 0.68 0.55 0.50 0.50 0.51 0.51 0.50 0.46 0.44 0.42 0.40 0.41 0.41 0.40 0.39 0.38 0.37 0.36 0.38 0.41", "LAK, whole hole": "0.00 0.00 0.00 0.00 0.01 0.04 0.11 0.23 0.43 0.62 0.72 0.83 0.88 0.80 0.73 0.81 1.04 1.08 0.89 0.71 0.55 0.46 0.41 0.35 0.35 0.37 0.38 0.39 0.39 0.37 0.36 0.34 0.32 0.33 0.33 0.32 0.32 0.32 0.33 0.35 0.38"}, "peaks_in_eV_(and_Mb)": {"r²SCAN, whole hole": "533.8 (0.91), 536.4 (1.11), 541.7 (0.42)", "r²SCAN, half a hole": "533.7 (0.91), 536.5 (1.36)", "LAK, whole hole": "533.9 (0.88), 536.3 (1.10), 541.8 (0.40)"}, "edge_eV": {"r²SCAN, whole hole": 531.62, "r²SCAN, half a hole": 531.46, "LAK, whole hole": 531.57}, "mean_energy_eV": {"r²SCAN, whole hole": 538.22, "r²SCAN, half a hole": 538.34, "LAK, whole hole": 538.19}}, "absorption_with_the_defect": {"cross-section_in_Mb_at_every_0.5_eV_from_528_eV": {"r²SCAN, whole hole": "0.00 0.00 0.00 0.00 0.01 0.08 0.22 0.41 0.60 0.70 0.72 0.77 0.83 0.93 0.91 0.72 0.57 0.57 0.63 0.70 0.72 0.66 0.59 0.59 0.59 0.54 0.47 0.43 0.40 0.36 0.32 0.31 0.30 0.28 0.26 0.25 0.25 0.27 0.30 0.34 0.39", "r²SCAN, half a hole": "0.00 0.00 0.00 0.01 0.04 0.12 0.26 0.46 0.66 0.74 0.78 0.86 0.93 0.96 0.98 0.85 0.72 0.69 0.79 0.92 0.90 0.78 0.76 0.78 0.74 0.65 0.60 0.56 0.50 0.43 0.39 0.38 0.36 0.32 0.30 0.29 0.30 0.32 0.34 0.38 0.43", "LAK, whole hole": "0.00 0.00 0.00 0.00 0.02 0.10 0.24 0.41 0.59 0.67 0.69 0.77 0.86 0.93 0.89 0.68 0.55 0.55 0.62 0.69 0.70 0.63 0.56 0.56 0.57 0.52 0.45 0.42 0.39 0.35 0.31 0.30 0.29 0.27 0.25 0.24 0.24 0.26 0.30 0.34 0.39"}, "peaks_in_eV_(and_Mb)": {"r²SCAN, whole hole": "534.7 (0.95), 537.9 (0.72)", "r²SCAN, half a hole": "534.8 (0.98), 537.7 (0.94), 539.5 (0.78)", "LAK, whole hole": "534.6 (0.94), 537.8 (0.70)"}, "edge_eV": {"r²SCAN, whole hole": 531.09, "r²SCAN, half a hole": 530.96, "LAK, whole hole": 531.03}, "mean_energy_eV": {"r²SCAN, whole hole": 538.0, "r²SCAN, half a hole": 538.1, "LAK, whole hole": 537.95}}, "change_from_the_perfect_film_eV": {"edge": {"r²SCAN, whole hole": -0.53, "r²SCAN, half a hole": -0.5, "LAK, whole hole": -0.54}, "mean energy": {"r²SCAN, whole hole": -0.22, "r²SCAN, half a hole": -0.24, "LAK, whole hole": -0.23}}, "run_times": ["r²SCAN ground state, with core levels and field gradients, in VASP, 2 runs (167 to 168 atoms): 619 to 779 s each on 16 vCPUs (AMD EPYC, Intel Xeon).", "r²SCAN single point with a core hole, and its absorption at that density, in VASP, 2 runs (167 to 168 atoms): 1,910 to 2,051 s each on 16 vCPUs (AMD EPYC, Intel Xeon).", "r²SCAN single point with half a core hole, and its absorption at that density, in VASP, 2 runs (167 to 168 atoms): 1,611 to 2,519 s each on 16 vCPUs (AMD EPYC, Intel Xeon).", "LAK single point with a core hole, and its absorption at that density, in VASP, 2 runs (167 to 168 atoms): 1,717 to 3,086 s each on 16 vCPUs (AMD EPYC, Intel Xeon).", "LAK ground state, with core levels and field gradients, in VASP, 2 runs (167 to 168 atoms): 543 to 573 s each on 16 vCPUs (AMD EPYC, Intel Xeon)."]}